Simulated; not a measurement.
{"film": "amorphous In–Zn oxide (In:Zn = 5:1)", "defect": "an oxygen vacancy", "method": "Plane-wave PAW DFT in VASP 6.6.1, with the potentials In_d, Ga_d_GW, Zn, O and H, at 450 eV, in a periodic amorphous cell of about 72 metal atoms, made self-consistent at the one k-point (¼, ¼, ¼). Each run begins with a rough one in PBEsol, which in a charged cell gives a BRMIX warning, as it starts from neutral atoms. Every run is a single point at a structure that r²SCAN relaxed in our DFT code, in a cell that a learned potential had quenched. A defect's structure is a minimum from a search about one site. It needn't be the lowest there, nor its charge the stable one. The cell has one defect for about 100 O, and a uniform background cancels any charge. Its O are matched to the perfect film's by the least movement, which also names any vacant site, and a distance from the defect is from the nearest of that site and its H. r²SCAN and LAK are meta-GGAs, and HSE06 is a screened hybrid. A shift is a core electron's binding energy, as XPS sees it, less its element's mean in the perfect cell. An initial-state shift has no hole, and is that of the depth of r²SCAN's 1s level, for the metals too. A shift with the hole comes from the cost in total energy of taking an electron from one atom's O 1s, In 3d, Ga 2p or Zn 2p shell and out of the cell, while the valence electrons relax, without spin, and the atoms and the other core electrons are held. That cost less the 1s level's depth is set against its mean over eight O, or two atoms of that metal, drawn at random from the perfect cell, and the difference is added to the initial-state shift. A defect's cell is aligned with the perfect one on the levels of the half of the atoms that lie furthest from the defect. The atoms described are any hydroxyl's O, the nearest metal to any H on metal and, where electrons are trapped, the nearby metal or pair of metals whose spheres gain most s electrons in r²SCAN. Beside an H, those must also match the metals that hold the electrons in our DFT code. If that leaves no O or no metal, the most changed one is added, which is that within 4 Å whose 1s level the defect moves most, up or down. In, Ga and Zn count as bonded to O within 2.65, 2.35 and 2.5 Å, and to H within 2.45, 2.2 and 2.25, and H to O within 1.3.", "film's_making": "The film is modelled by 7 cubic, periodic and stoichiometric cells of 174 atoms, with no surface and no hydrogen of their own. A learned potential cooled each from a melt, at 30 K/ps from 1,900 to 700 K, at no pressure. Most compositions were cooled more slowly, but those like this one then tend to crystallise. 1 more of this film's cells was dropped for beginning to crystallise. r²SCAN relaxed the cells to zero pressure, though a cube keeps a shear stress of about 1 GPa, and aged them: it put a vacancy (neutral, and +2) or a proton at each O, or a hydride beside each metal atom, relaxed, undid that and relaxed again, and kept any form that was over 0.04 eV lower with no O–O or metal–metal bond. A wider search can still find lower ones. A sputtered or ALD film isn't made so, and its structure may differ.", "known_errors": "An initial-state shift can have the wrong sign beside a defect: in our first 450 or so defects, r²SCAN's hole added 0.4 to 1.0 eV at a hydroxyl, and took 0.3 to 1.0 eV from a metal with trapped electrons, 0.2 ± 0.1 from a hydride's metal and 0.1 ± 0.2 from an O beside a vacancy. Beside a charged defect that was alone, with no free carriers, the shifts would be roughly 0.2 eV higher for each positive charge and lower for each negative one, which can be 100% of them, and that isn't added. The few drawn atoms leave the zero of the shifts with a hole unsure by about 0.04 eV, or 8% of a shift of 0.5 eV. In five defects' cells, a cutoff of 600 eV or four k-points moved r²SCAN's shifts by at most 0.01 eV, or 2% of their mean size. Between gases, such shifts were within about 5% of those of PySCF with all electrons, though each metal had only two or three gases. No larger cell was tried, and no second code has repeated a film.", "lab_check": "Against hydroxyls' measured O 1s shifts in eight crystalline hydroxides and oxyhydroxides, r²SCAN's were 14% (0.16 eV) off on average, mostly too small, which passes our bar of 25%. LAK's and HSE06's were 12% off. In amorphous InGaZnO₄, ZnGa₂O₄ and ZnAl₂O₄, seven separations of O 1s from a metal's line, less the same in that metal's own oxide, were 92% (0.23 eV) off in r²SCAN, which misses that bar, though the sources themselves scatter by 0.1 to 0.3 eV. The shifts of metal–metal bonds in GaSe and InSe had the right sign and were 33% too small, but are too few for a test. No shift at a vacancy or a hydride was checked.", "series": "XPS shifts: oxygen vacancies in amorphous In–Zn oxide (In:Zn = 5:1)", "cell": {"name": "cell 7, site 123", "atoms_with_no_defect": "In60 Zn12 O102", "side_Å": 13.26, "film's_density_g/cm³": 6.63}, "charge": "0", "metals_about_the_vacant_site_in_the_perfect_film": "In3", "atoms_within_4_Å_of_the_defect_or_described_below,_by_their_numbers_in_this_cell,_xyz_in_Å": "the vacant site: 0.00 0.00 0.00; O 124: 0.14 1.94 0.49; In 27: 1.54 0.78 1.46; O 79: -0.47 -0.33 2.24; In 33: -1.71 1.13 1.13; In 10: 0.42 -2.02 1.30; O 139: -0.42 -1.19 -2.35; In 24: 0.66 0.53 -2.69; O 169: -2.86 -0.46 0.29; O 145: -0.65 -2.95 -0.34; In 13: -2.22 -1.85 -1.33; O 114: 2.08 -2.50 0.06; O 115: 2.59 0.34 -2.02; O 110: 0.05 2.45 -2.41; O 108: -2.79 2.04 -0.49; In 47: 3.41 -0.74 -0.17; In 6: 0.90 3.62 -0.80; In 56: 0.94 -3.28 -1.73", "about_this_form": ["In r²SCAN this form's highest filled level lies 0.3 to 0.7 eV under the conduction edge. ", "The perfect film here is a lower form of the cell, to which the search for this defect led, though the drawn atoms are the first form's."], "atoms": [{"line": "O 1s of atom 145", "is": "the most changed O within 4 Å", "neighbours_(and_how_many_O_each_metal_has)": "In at 2.14 Å (6 O), In at 2.16 Å (6 O), In at 2.17 Å (5 O), In at 2.21 Å (5 O)", "from_the_defect_Å": 3.04, "in_the_perfect_film": "In at 2.14 Å (6 O), In at 2.15 Å (5 O), In at 2.15 Å (6 O), In at 2.17 Å (6 O)", "moved_from_there_Å": 0.08, "initial-state_shift_in_r²SCAN_eV": 0.21, "of_which_the_change_from_the_perfect_film_eV": 0.5, "shift_with_the_hole_eV": {"r²SCAN": 0.19, "LAK": 0.19, "HSE06": 0.21}}, {"line": "In 3d of atom 27", "is": "a metal with a share of the trapped electrons", "neighbours": "O at 2.05, 2.06 and 2.43 Å; nearest metal In at 2.91 Å", "from_the_defect_Å": 2.26, "in_the_perfect_film": "O at 2.05, 2.06, 2.14 and 2.18 Å; nearest metal In at 3.25 Å", "moved_from_there_Å": 1.59, "s_electrons_gained_in_r²SCAN": 0.17, "initial-state_shift_in_r²SCAN_eV": 0.62, "of_which_the_change_from_the_perfect_film_eV": 0.02, "shift_with_the_hole_eV": {"r²SCAN": 0.02, "LAK": -0.02, "HSE06": 0.03}}], "other_atoms_within_4_Å": {"columns": "the atom (and its neighbours), its distance from the defect in Å, its initial-state shift in r²SCAN, and the change in that from the perfect film, in eV", "rows": ["O 124 (In3, was In4) 2.00 -0.03 -0.14", "O 79 (In3Zn) 2.32 0.79 -0.03", "In 33 (5 O) 2.34 0.55 0.33", "In 10 (5 O, was 6 O) 2.44 0.54 0.37", "O 139 (In4) 2.67 0.34 0.27", "In 24 (4 O, was 5 O) 2.82 0.69 0.26", "O 169 (In4) 2.91 0.08 -0.03", "In 13 (6 O) 3.18 -0.21 0.08", "O 114 (In4) 3.26 0.51 0.05", "O 115 (In3Zn) 3.30 0.86 -0.01", "O 110 (In3) 3.44 0.39 -0.01", "O 108 (In4) 3.49 0.29 0.10", "In 47 (5 O) 3.49 0.43 -0.04", "In 6 (6 O) 3.82 -0.10 -0.13", "In 56 (6 O) 3.82 -0.02 0.25"]}, "initial-state_shifts_in_r²SCAN_of_the_cell's_101_O": {"mean_change_from_the_perfect_film_of_the_9_within_4_Å_eV": 0.08, "greatest_eV": {"here": 0.96, "at_the_same_sites_in_the_perfect_film": 0.87}, "number_over_+0.8_eV": {"here": 5, "at_the_same_sites_in_the_perfect_film": 2}}, "mean_seconds_for_one_hole_on_16_vCPUs,_with_the_last_two_starting_from_r²SCAN's_orbitals": {"the start in PBEsol": 316, "r²SCAN": 504, "LAK": 804, "HSE06": 3182}, "run_times": ["r²SCAN ground state, with core levels and field gradients, in VASP, 2 runs (173 to 174 atoms): 502 to 607 s each on 16 vCPUs (AMD EPYC, Intel Xeon).", "single points with a core hole in r²SCAN, then LAK, then HSE06, in VASP, 2 runs (173 atoms): 4,476 to 5,141 s each on 16 vCPUs (AMD EPYC, Intel Xeon).", "LAK ground state, with core levels and field gradients, in VASP (173 atoms): 732 s on 16 vCPUs (Intel Xeon).", "HSE06 ground state, with core levels and field gradients, in VASP (173 atoms): 2,775 s on 16 vCPUs (AMD EPYC)."]}